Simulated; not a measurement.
{"material": "amorphous Al₀.₉In₀.₁O₁.₂₉N₀.₁₄ on GaN", "family": "amorphous insulators on GaN and silicon carbide", "design": {"channel": "GaN", "host": "Al", "guest": "In", "share": 0.1, "nitrogen": 0.1}, "what": "one periodic stack of amorphous Al₀.₉In₀.₁O₁.₂₉N₀.₁₄ and GaN(0001), with two interfaces", "formula": "Al49Ga120In5H18N128O78", "method": "Quenched from the melt with the learned potential PET-MAD, and partly relaxed in r²SCAN with the channel's inner planes held. The barriers use this stack's line-up, HSE06 edges for the channel, and dielectric-dependent PBE0 edges for the vibrating glass. The channel is two mirrored halves, whose backs are capped with hydrogen and face each other across a gap.", "check_against_measurements": {"summary": "Barriers for holes were compared with 18 photoemission values from three groups, mostly of simple oxides on GaN. A change of insulator within one group's values was 0.63 eV off, against 1.03 eV for predicting no change, but among the metal oxides alone it was hardly better than predicting no change. Barriers for electrons failed the same check (1.6 eV off, no better than no change), and oxynitrides, the interface's own dipole and the other properties are unchecked.", "properties": {"barrier for holes": {"bar": "missed, with an error in a change of 0.63 eV, where 0.5 was allowed and predicting no change gives 1.03", "least_change_taken_as_resolved": "0.65 eV"}}, "failed": {"barrier for electrons": "an error in a change of 1.63 eV, against a bar of 0.50 and 1.60 for predicting no change"}}, "known_limit": "Against 12 measured cases on GaN and SiC, ten of this method's conduction edges were within about 0.8 eV, as often high as low. MgO's was about 3 eV too low, and that of an oxide of Al and Ti 1.5 eV too high. So a change in the barrier for electrons between insulators was no better than predicting none.", "caveats": ["By our own rule, a cell is partly crystallised if its cations' strongest Bragg peak is over half a perfect crystal's. Glassy ones have 0.15 to 0.4 of it, and some lie between.", "The hybrid's gaps of these glasses can miss those of real films by about 2 eV either way. Silica's is 9.9 eV against a measured 8.9 (Afanas'ev and Stesmans, 2000), and MgO's barriers on GaN are 2.3 eV for holes and 0.1 for electrons, against a measured 1.2 and 2.8 (Supardan and colleagues, 2019)."], "against_photoemission": "This very pair wasn't compared. In the check's Al₂O₃ on GaN, the insulator's conduction edge over the channel's valence edge is 0.13 eV above the median of 3 series of measurements (whose values span 0.8 eV), and the barrier for holes is within 0.1 eV of the median of 2 series of measurements (whose values span 0.8 eV). Nitrogen moves the valence edge, and this design may miss by another amount.", "quench_ps": 13.8, "partly_crystallised": false, "strongest_bragg_peak_of_the_cations": 0.194, "barriers_ev": {"electrons": 1.783, "holes": 0.62}, "r2scan_gap_at_one_k_point_ev": 0.567, "largest_force_left_ev_angstrom": 0.035, "structure_from_learned_potential": {"lattice_angstrom": [[9.567, 5.524, 0.0], [-9.567, 5.524, 0.0], [0.0, 0.0, 45.755]], "sites_fractional": [["Ga", 0.9993, 0.4985, 0.6103], ["Ga", 0.1687, 0.8331, 0.6119], ["Ga", 0.9985, 0.9986, 0.6148], ["Ga", 0.1673, 0.3291, 0.6116], ["Ga", 0.3351, 0.6616, 0.6126], ["Ga", 0.3321, 0.1628, 0.6137], ["Ga", 0.5015, 0.494, 0.6147], ["Ga", 0.6653, 0.8271, 0.6121], ["Ga", 0.5005, 0.9956, 0.6126], ["Ga", 0.668, 0.3309, 0.6151], ["Ga", 0.8311, 0.6628, 0.6147], ["Ga", 0.8333, 0.1659, 0.6127], ["N", 0.1686, 0.6653, 0.5989], ["N", 0.335, 0.9973, 0.5986], ["N", 0.1654, 0.1609, 0.5989], ["N", 0.3355, 0.4966, 0.5992], ["N", 0.4987, 0.8294, 0.5988], ["N", 0.5011, 0.3278, 0.5997], ["N", 0.6667, 0.6614, 0.5987], ["N", 0.8317, 0.9982, 0.5996], ["N", 0.6662, 0.1644, 0.5999], ["N", 0.8316, 0.4978, 0.5992], ["N", 0.9994, 0.8314, 0.6007], ["N", 0.0005, 0.332, 0.5983], ["Ga", 0.1674, 0.6669, 0.5561], ["Ga", 0.3338, 0.0002, 0.5563], ["Ga", 0.1666, 0.1652, 0.5565], ["Ga", 0.3344, 0.4997, 0.5565], ["Ga", 0.4999, 0.833, 0.5562], ["Ga", 0.5003, 0.3328, 0.5571], ["Ga", 0.6665, 0.6654, 0.5566], ["Ga", 0.8334, 0.9998, 0.5567], ["Ga", 0.6666, 0.167, 0.5568], ["Ga", 0.832, 0.4998, 0.5566], ["Ga", 0.9993, 0.8331, 0.5571], ["Ga", 0.0001, 0.3329, 0.5559], ["N", 0.0, 0.5, 0.5425], ["N", 0.1667, 0.8333, 0.5425], ["N", 0.0, 0.0, 0.5425], ["N", 0.1667, 0.3333, 0.5425], ["N", 0.3333, 0.6667, 0.5425], ["N", 0.3333, 0.1667, 0.5425], ["N", 0.5, 0.5, 0.5425], ["N", 0.6667, 0.8333, 0.5425], ["N", 0.5, 0.0, 0.5425], ["N", 0.6667, 0.3333, 0.5425], ["N", 0.8333, 0.6667, 0.5425], ["N", 0.8333, 0.1667, 0.5425], ["Ga", 0.0, 0.5, 0.4997], ["Ga", 0.1667, 0.8333, 0.4997], ["Ga", 0.0, 0.0, 0.4997], ["Ga", 0.1667, 0.3333, 0.4997], ["Ga", 0.3333, 0.6667, 0.4997], ["Ga", 0.3333, 0.1667, 0.4997], ["Ga", 0.5, 0.5, 0.4997], ["Ga", 0.6667, 0.8333, 0.4997], ["Ga", 0.5, 0.0, 0.4997], ["Ga", 0.6667, 0.3333, 0.4997], ["Ga", 0.8333, 0.6667, 0.4997], ["Ga", 0.8333, 0.1667, 0.4997], ["N", 0.1667, 0.6667, 0.4857], ["N", 0.3333, 1.0, 0.4857], ["N", 0.1667, 0.1667, 0.4857], ["N", 0.3333, 0.5, 0.4857], ["N", 0.5, 0.8333, 0.4857], ["N", 0.5, 0.3333, 0.4857], ["N", 0.6667, 0.6667, 0.4857], ["N", 0.8333, 1.0, 0.4857], ["N", 0.6667, 0.1667, 0.4857], ["N", 0.8333, 0.5, 0.4857], ["N", 0.0, 0.8333, 0.4857], ["N", 1.0, 0.3333, 0.4857], ["Ga", 0.1667, 0.6667, 0.4429], ["Ga", 0.3333, 1.0, 0.4429], ["Ga", 0.1667, 0.1667, 0.4429], ["Ga", 0.3333, 0.5, 0.4429], ["Ga", 0.5, 0.8333, 0.4429], ["Ga", 0.5, 0.3333, 0.4429], ["Ga", 0.6667, 0.6667, 0.4429], ["Ga", 0.8333, 1.0, 0.4429], ["Ga", 0.6667, 0.1667, 0.4429], ["Ga", 0.8333, 0.5, 0.4429], ["Ga", 0.0, 0.8333, 0.4429], ["Ga", 1.0, 0.3333, 0.4429], ["N", 0.0, 0.5, 0.4289], ["N", 0.1667, 0.8333, 0.4289], ["N", 0.0, 0.0, 0.4289], ["N", 0.1667, 0.3333, 0.4289], ["N", 0.3333, 0.6667, 0.4289], ["N", 0.3333, 0.1667, 0.4289], ["N", 0.5, 0.5, 0.4289], ["N", 0.6667, 0.8333, 0.4289], ["N", 0.5, 0.0, 0.4289], ["N", 0.6667, 0.3333, 0.4289], ["N", 0.8333, 0.6667, 0.4289], ["N", 0.8333, 0.1667, 0.4289], ["Ga", 0.0, 0.5, 0.3862], ["Ga", 0.1667, 0.8333, 0.3862], ["Ga", 0.0, 0.0, 0.3862], ["Ga", 0.1667, 0.3333, 0.3862], ["Ga", 0.3333, 0.6667, 0.3862], ["Ga", 0.3333, 0.1667, 0.3862], ["Ga", 0.5, 0.5, 0.3862], ["Ga", 0.6667, 0.8333, 0.3862], ["Ga", 0.5, 0.0, 0.3862], ["Ga", 0.6667, 0.3333, 0.3862], ["Ga", 0.8333, 0.6667, 0.3862], ["Ga", 0.8333, 0.1667, 0.3862], ["N", 0.1667, 0.6667, 0.3722], ["N", 0.3333, 1.0, 0.3722], ["N", 0.1667, 0.1667, 0.3722], ["N", 0.3333, 0.5, 0.3722], ["N", 0.5, 0.8333, 0.3722], ["N", 0.5, 0.3333, 0.3722], ["N", 0.6667, 0.6667, 0.3722], ["N", 0.8333, 1.0, 0.3722], ["N", 0.6667, 0.1667, 0.3722], ["N", 0.8333, 0.5, 0.3722], ["N", 0.0, 0.8333, 0.3722], ["N", 1.0, 0.3333, 0.3722], ["H", 0.3333, 1.0, 0.3499], ["H", 0.1667, 0.1667, 0.3499], ["H", 0.3333, 0.5, 0.3499], ["H", 0.5, 0.8333, 0.3499], ["H", 0.6667, 0.6667, 0.3499], ["H", 0.6667, 0.1667, 0.3499], ["H", 0.8333, 0.5, 0.3499], ["H", 0.0, 0.8333, 0.3499], ["H", 1.0, 0.3333, 0.3499], ["Ga", 0.0101, 0.5079, 0.9997], ["Ga", 0.1713, 0.8439, 0.9998], ["Ga", 0.9976, 0.0006, 0.0027], ["Ga", 0.1745, 0.3405, 0.0001], ["Ga", 0.3375, 0.6723, 0.0043], ["Ga", 0.3362, 0.1784, 0.9987], ["Ga", 0.507, 0.5127, 0.9987], ["Ga", 0.6691, 0.8422, 0.0004], ["Ga", 0.5023, 0.01, 0.0013], ["Ga", 0.6763, 0.3414, 0.0013], ["Ga", 0.8426, 0.6725, 0.9994], ["Ga", 0.8362, 0.1717, 0.0045], ["N", 0.1707, 0.6772, 0.0143], ["N", 0.3358, 0.0108, 0.0137], ["N", 0.1673, 0.1701, 0.0133], ["N", 0.3398, 0.504, 0.0155], ["N", 0.5041, 0.8438, 0.0147], ["N", 0.5064, 0.3429, 0.0119], ["N", 0.6762, 0.6763, 0.013], ["N", 0.834, 0.0034, 0.0161], ["N", 0.6683, 0.173, 0.0157], ["N", 0.842, 0.5074, 0.0141], ["N", 0.0041, 0.8372, 0.0148], ["N", 0.0069, 0.34, 0.014], ["Ga", 0.1664, 0.6681, 0.0571], ["Ga", 0.3333, 0.0013, 0.0567], ["Ga", 0.1672, 0.1674, 0.0567], ["Ga", 0.3344, 0.4997, 0.0575], ["Ga", 0.5014, 0.8353, 0.0574], ["Ga", 0.5007, 0.3347, 0.0561], ["Ga", 0.6682, 0.6678, 0.0563], ["Ga", 0.833, 0.9995, 0.0581], ["Ga", 0.6662, 0.1672, 0.0578], ["Ga", 0.8349, 0.5013, 0.0569], ["Ga", 0.0004, 0.8329, 0.0572], ["Ga", 0.0019, 0.3351, 0.057], ["N", 0.0, 0.5, 0.0708], ["N", 0.1667, 0.8333, 0.0708], ["N", 0.0, 0.0, 0.0708], ["N", 0.1667, 0.3333, 0.0708], ["N", 0.3333, 0.6667, 0.0708], ["N", 0.3333, 0.1667, 0.0708], ["N", 0.5, 0.5, 0.0708], ["N", 0.6667, 0.8333, 0.0708], ["N", 0.5, 0.0, 0.0708], ["N", 0.6667, 0.3333, 0.0708], ["N", 0.8333, 0.6667, 0.0708], ["N", 0.8333, 0.1667, 0.0708], ["Ga", 0.0, 0.5, 0.1135], ["Ga", 0.1667, 0.8333, 0.1135], ["Ga", 0.0, 0.0, 0.1135], ["Ga", 0.1667, 0.3333, 0.1135], ["Ga", 0.3333, 0.6667, 0.1135], ["Ga", 0.3333, 0.1667, 0.1135], ["Ga", 0.5, 0.5, 0.1135], ["Ga", 0.6667, 0.8333, 0.1135], ["Ga", 0.5, 0.0, 0.1135], ["Ga", 0.6667, 0.3333, 0.1135], ["Ga", 0.8333, 0.6667, 0.1135], ["Ga", 0.8333, 0.1667, 0.1135], ["N", 0.1667, 0.6667, 0.1275], ["N", 0.3333, 1.0, 0.1275], ["N", 0.1667, 0.1667, 0.1275], ["N", 0.3333, 0.5, 0.1275], ["N", 0.5, 0.8333, 0.1275], ["N", 0.5, 0.3333, 0.1275], ["N", 0.6667, 0.6667, 0.1275], ["N", 0.8333, 1.0, 0.1275], ["N", 0.6667, 0.1667, 0.1275], ["N", 0.8333, 0.5, 0.1275], ["N", 0.0, 0.8333, 0.1275], ["N", 1.0, 0.3333, 0.1275], ["Ga", 0.1667, 0.6667, 0.1703], ["Ga", 0.3333, 1.0, 0.1703], ["Ga", 0.1667, 0.1667, 0.1703], ["Ga", 0.3333, 0.5, 0.1703], ["Ga", 0.5, 0.8333, 0.1703], ["Ga", 0.5, 0.3333, 0.1703], ["Ga", 0.6667, 0.6667, 0.1703], ["Ga", 0.8333, 1.0, 0.1703], ["Ga", 0.6667, 0.1667, 0.1703], ["Ga", 0.8333, 0.5, 0.1703], ["Ga", 0.0, 0.8333, 0.1703], ["Ga", 1.0, 0.3333, 0.1703], ["N", 0.0, 0.5, 0.1843], ["N", 0.1667, 0.8333, 0.1843], ["N", 0.0, 0.0, 0.1843], ["N", 0.1667, 0.3333, 0.1843], ["N", 0.3333, 0.6667, 0.1843], ["N", 0.3333, 0.1667, 0.1843], ["N", 0.5, 0.5, 0.1843], ["N", 0.6667, 0.8333, 0.1843], ["N", 0.5, 0.0, 0.1843], ["N", 0.6667, 0.3333, 0.1843], ["N", 0.8333, 0.6667, 0.1843], ["N", 0.8333, 0.1667, 0.1843], ["Ga", 0.0, 0.5, 0.2271], ["Ga", 0.1667, 0.8333, 0.2271], ["Ga", 0.0, 0.0, 0.2271], ["Ga", 0.1667, 0.3333, 0.2271], ["Ga", 0.3333, 0.6667, 0.2271], ["Ga", 0.3333, 0.1667, 0.2271], ["Ga", 0.5, 0.5, 0.2271], ["Ga", 0.6667, 0.8333, 0.2271], ["Ga", 0.5, 0.0, 0.2271], ["Ga", 0.6667, 0.3333, 0.2271], ["Ga", 0.8333, 0.6667, 0.2271], ["Ga", 0.8333, 0.1667, 0.2271], ["N", 0.1667, 0.6667, 0.241], ["N", 0.3333, 1.0, 0.241], ["N", 0.1667, 0.1667, 0.241], ["N", 0.3333, 0.5, 0.241], ["N", 0.5, 0.8333, 0.241], ["N", 0.5, 0.3333, 0.241], ["N", 0.6667, 0.6667, 0.241], ["N", 0.8333, 1.0, 0.241], ["N", 0.6667, 0.1667, 0.241], ["N", 0.8333, 0.5, 0.241], ["N", 0.0, 0.8333, 0.241], ["N", 1.0, 0.3333, 0.241], ["H", 0.3333, 1.0, 0.2633], ["H", 0.1667, 0.1667, 0.2633], ["H", 0.3333, 0.5, 0.2633], ["H", 0.5, 0.8333, 0.2633], ["H", 0.6667, 0.6667, 0.2633], ["H", 0.6667, 0.1667, 0.2633], ["H", 0.8333, 0.5, 0.2633], ["H", 0.0, 0.8333, 0.2633], ["H", 1.0, 0.3333, 0.2633], ["Al", 0.1833, 0.7245, 0.8228], ["O", 0.3422, 0.661, 0.965], ["O", 0.5204, 0.1575, 0.8208], ["O", 0.7675, 0.5244, 0.8557], ["O", 0.3518, 0.9641, 0.7059], ["O", 0.8138, 0.6613, 0.6549], ["O", 0.0475, 0.1149, 0.855], ["Al", 0.8447, 0.5944, 0.6893], ["O", 0.9073, 0.2443, 0.8702], ["O", 0.2382, 0.3153, 0.7076], ["Al", 0.611, 0.7936, 0.8818], ["O", 0.1317, 0.4065, 0.9112], ["Al", 0.0025, 0.8484, 0.9438], ["O", 0.6712, 0.267, 0.8692], ["O", 0.4394, 0.0371, 0.7625], ["O", 0.7123, 0.082, 0.781], ["Al", 0.8731, 0.6568, 0.8306], ["O", 0.8258, 0.9094, 0.7522], ["N", 0.1383, 0.7641, 0.753], ["O", 0.0132, 0.3331, 0.6941], ["O", 0.9667, 0.0842, 0.7037], ["Al", 0.6565, 0.7714, 0.729], ["Al", 0.8862, 0.3581, 0.6718], ["Al", 0.0972, 0.5857, 0.7368], ["N", 0.5071, 0.483, 0.6556], ["Al", 0.4533, 0.1335, 0.7301], ["Al", 0.4976, 0.7033, 0.943], ["O", 0.6396, 0.1995, 0.7336], ["Al", 0.6504, 0.66, 0.6738], ["In", 0.3711, 0.3692, 0.8294], ["Al", 0.7628, 0.9418, 0.832], ["O", 0.1871, 0.4905, 0.7418], ["O", 0.1988, 0.1618, 0.9033], ["O", 0.5011, 0.0609, 0.961], ["O", 0.6101, 0.7022, 0.9137], ["O", 0.7329, 0.345, 0.9622], ["O", 0.6702, 0.5282, 0.6991], ["Al", 0.0451, 0.2792, 0.8449], ["Al", 0.3104, 0.8634, 0.7707], ["Al", 0.0917, 0.3081, 0.7279], ["In", 0.3595, 0.8509, 0.8889], ["Al", 0.7066, 0.1245, 0.8755], ["Al", 0.3431, 0.0703, 0.8174], ["Al", 0.338, 0.038, 0.9429], ["O", 0.4556, 0.2448, 0.7005], ["O", 0.9894, 0.8886, 0.9088], ["O", 0.28, 0.8943, 0.8074], ["O", 0.5295, 0.5604, 0.9594], ["Al", 0.9372, 0.4349, 0.801], ["In", 0.5466, 0.8679, 0.6814], ["Al", 0.3089, 0.5054, 0.8886], ["Al", 0.2699, 0.1754, 0.7048], ["O", 0.4627, 0.6531, 0.8643], ["Al", 0.6144, 0.6156, 0.795], ["N", 0.2315, 0.423, 0.8524], ["N", 0.9953, 0.3133, 0.8092], ["O", 0.4862, 0.9806, 0.6538], ["O", 0.4387, 0.819, 0.7622], ["In", 0.3341, 0.4789, 0.6762], ["Al", 0.9713, 0.661, 0.7749], ["Al", 0.0032, 0.1871, 0.67], ["Al", 0.6237, 0.3433, 0.8366], ["O", 0.9344, 0.1114, 0.9175], ["O", 0.0677, 0.9611, 0.789], ["O", 0.6527, 0.86, 0.9592], ["O", 0.2913, 0.1887, 0.8024], ["N", 0.3563, 0.0239, 0.9047], ["Al", 0.6783, 0.1733, 0.9479], ["O", 0.5747, 0.932, 0.8898], ["Al", 0.3397, 0.9913, 0.6673], ["O", 0.9057, 0.032, 0.8071], ["O", 0.7034, 0.486, 0.9177], ["O", 0.2296, 0.0281, 0.8483], ["Al", 0.8618, 0.502, 0.9418], ["O", 0.7462, 0.1807, 0.9141], ["Al", 0.0085, 0.0403, 0.892], ["O", 0.3307, 0.1323, 0.6529], ["O", 0.5753, 0.6437, 0.7579], ["Al", 0.1566, 0.8404, 0.7139], ["Al", 0.5748, 0.5313, 0.9229], ["Al", 0.581, 0.0031, 0.7529], ["O", 0.0357, 0.5162, 0.959], ["N", 0.0012, 0.6197, 0.8138], ["O", 0.976, 0.7553, 0.7022], ["O", 0.395, 0.4294, 0.9118], ["O", 0.2032, 0.364, 0.9599], ["O", 0.8971, 0.2225, 0.743], ["Al", 0.3179, 0.133, 0.8797], ["Al", 0.3339, 0.6043, 0.8345], ["O", 0.2594, 0.7127, 0.8557], ["Al", 0.9428, 0.2926, 0.9066], ["O", 0.4484, 0.2875, 0.8608], ["O", 0.895, 0.6702, 0.9588], ["O", 0.9813, 0.0146, 0.6545], ["O", 0.6948, 0.3429, 0.6561], ["Al", 0.1947, 0.5231, 0.9425], ["O", 0.1958, 0.8255, 0.6531], ["O", 0.775, 0.8046, 0.6984], ["O", 0.6352, 0.7928, 0.6511], ["O", 0.1603, 0.6728, 0.7026], ["O", 0.9065, 0.4476, 0.9087], ["O", 0.9447, 0.8294, 0.8386], ["O", 0.2582, 0.6415, 0.8032], ["O", 0.003, 0.5166, 0.6518], ["O", 0.3287, 0.1895, 0.9567], ["O", 0.5867, 0.4589, 0.8136], ["Al", 0.833, 0.0423, 0.7284], ["O", 0.3071, 0.6402, 0.6541], ["O", 0.8567, 0.4423, 0.7024], ["O", 0.4313, 0.5621, 0.8065], ["O", 0.161, 0.3125, 0.6514], ["O", 0.9411, 0.9515, 0.9639], ["O", 0.0894, 0.2036, 0.7609], ["O", 0.8012, 0.1336, 0.9653], ["O", 0.76, 0.3399, 0.8125], ["Al", 0.8279, 0.0059, 0.9465], ["Al", 0.9318, 0.1764, 0.7826], ["Al", 0.8696, 0.8709, 0.7869], ["O", 0.145, 0.9959, 0.6986], ["Al", 0.1847, 0.1226, 0.7708], ["Al", 0.1633, 0.6573, 0.6651], ["Al", 0.674, 0.1553, 0.811], ["O", 0.339, 0.65, 0.9147], ["N", 0.9305, 0.4841, 0.76], ["Al", 0.5715, 0.3774, 0.6763], ["Al", 0.9591, 0.9155, 0.6891], ["O", 0.2966, 0.1417, 0.7422], ["O", 0.7772, 0.9003, 0.8682], ["In", 0.3683, 0.6089, 0.7664], ["Al", 0.2625, 0.2834, 0.9325], ["O", 0.6992, 0.791, 0.8094], ["O", 0.6897, 0.0524, 0.8387], ["O", 0.8575, 0.199, 0.6531], ["O", 0.1756, 0.8959, 0.9595], ["Al", 0.067, 0.9985, 0.8299], ["N", 0.6461, 0.943, 0.7218], ["Al", 0.7654, 0.4302, 0.8866], ["O", 0.8283, 0.6854, 0.787], ["O", 0.5077, 0.6669, 0.7003], ["Al", 0.8136, 0.3357, 0.7359]]}, "structure_after_r2scan": {"lattice_angstrom": [[9.567, 5.524, 0.0], [-9.567, 5.524, 0.0], [0.0, 0.0, 45.755]], "sites_fractional": [["Ga", 0.9967, 0.4956, 0.6104], ["Ga", 0.1666, 0.8305, 0.6118], ["Ga", 0.9964, 0.9958, 0.6151], ["Ga", 0.1641, 0.3259, 0.6119], ["Ga", 0.332, 0.6592, 0.6129], ["Ga", 0.3303, 0.1594, 0.613], ["Ga", 0.4975, 0.4906, 0.6146], ["Ga", 0.6624, 0.8238, 0.6123], ["Ga", 0.4983, 0.993, 0.6126], ["Ga", 0.6646, 0.3282, 0.6152], ["Ga", 0.8271, 0.6594, 0.6144], ["Ga", 0.8306, 0.1635, 0.6124], ["N", 0.1659, 0.6626, 0.5988], ["N", 0.3328, 0.9936, 0.5981], ["N", 0.1632, 0.1584, 0.5989], ["N", 0.332, 0.4941, 0.5993], ["N", 0.4962, 0.8266, 0.5989], ["N", 0.499, 0.3257, 0.5994], ["N", 0.6633, 0.6586, 0.5985], ["N", 0.8294, 0.9953, 0.5997], ["N", 0.6636, 0.1623, 0.5998], ["N", 0.8291, 0.4948, 0.5992], ["N", 0.9969, 0.8287, 0.6008], ["N", 0.9983, 0.3297, 0.5982], ["Ga", 0.1672, 0.6666, 0.5562], ["Ga", 0.3337, 0.9998, 0.5562], ["Ga", 0.1663, 0.1651, 0.5567], ["Ga", 0.3339, 0.4994, 0.5567], ["Ga", 0.4995, 0.8326, 0.5564], ["Ga", 0.5003, 0.3327, 0.5571], ["Ga", 0.666, 0.6651, 0.5567], ["Ga", 0.8331, 0.9994, 0.5569], ["Ga", 0.6662, 0.1668, 0.5569], ["Ga", 0.8317, 0.4994, 0.5567], ["Ga", 0.999, 0.8329, 0.5573], ["Ga", 0.0001, 0.3328, 0.556], ["N", 0.0, 0.5, 0.5425], ["N", 0.1667, 0.8333, 0.5425], ["N", 0.0, 0.0, 0.5425], ["N", 0.1667, 0.3333, 0.5425], ["N", 0.3333, 0.6667, 0.5425], ["N", 0.3333, 0.1667, 0.5425], ["N", 0.5, 0.5, 0.5425], ["N", 0.6667, 0.8333, 0.5425], ["N", 0.5, 0.0, 0.5425], ["N", 0.6667, 0.3333, 0.5425], ["N", 0.8333, 0.6667, 0.5425], ["N", 0.8333, 0.1667, 0.5425], ["Ga", 0.0, 0.5, 0.4997], ["Ga", 0.1667, 0.8333, 0.4997], ["Ga", 0.0, 0.0, 0.4997], ["Ga", 0.1667, 0.3333, 0.4997], ["Ga", 0.3333, 0.6667, 0.4997], ["Ga", 0.3333, 0.1667, 0.4997], ["Ga", 0.5, 0.5, 0.4997], ["Ga", 0.6667, 0.8333, 0.4997], ["Ga", 0.5, 0.0, 0.4997], ["Ga", 0.6667, 0.3333, 0.4997], ["Ga", 0.8333, 0.6667, 0.4997], ["Ga", 0.8333, 0.1667, 0.4997], ["N", 0.1667, 0.6667, 0.4857], ["N", 0.3333, 1.0, 0.4857], ["N", 0.1667, 0.1667, 0.4857], ["N", 0.3333, 0.5, 0.4857], ["N", 0.5, 0.8333, 0.4857], ["N", 0.5, 0.3333, 0.4857], ["N", 0.6667, 0.6667, 0.4857], ["N", 0.8333, 1.0, 0.4857], ["N", 0.6667, 0.1667, 0.4857], ["N", 0.8333, 0.5, 0.4857], ["N", 0.0, 0.8333, 0.4857], ["N", 1.0, 0.3333, 0.4857], ["Ga", 0.1667, 0.6667, 0.4429], ["Ga", 0.3333, 1.0, 0.4429], ["Ga", 0.1667, 0.1667, 0.4429], ["Ga", 0.3333, 0.5, 0.4429], ["Ga", 0.5, 0.8333, 0.4429], ["Ga", 0.5, 0.3333, 0.4429], ["Ga", 0.6667, 0.6667, 0.4429], ["Ga", 0.8333, 1.0, 0.4429], ["Ga", 0.6667, 0.1667, 0.4429], ["Ga", 0.8333, 0.5, 0.4429], ["Ga", 0.0, 0.8333, 0.4429], ["Ga", 1.0, 0.3333, 0.4429], ["N", 0.0, 0.5, 0.4289], ["N", 0.1667, 0.8333, 0.4289], ["N", 0.0, 0.0, 0.4289], ["N", 0.1667, 0.3333, 0.4289], ["N", 0.3333, 0.6667, 0.4289], ["N", 0.3333, 0.1667, 0.4289], ["N", 0.5, 0.5, 0.4289], ["N", 0.6667, 0.8333, 0.4289], ["N", 0.5, 0.0, 0.4289], ["N", 0.6667, 0.3333, 0.4289], ["N", 0.8333, 0.6667, 0.4289], ["N", 0.8333, 0.1667, 0.4289], ["Ga", 0.0, 0.5, 0.3862], ["Ga", 0.1667, 0.8333, 0.3862], ["Ga", 0.0, 0.0, 0.3862], ["Ga", 0.1667, 0.3333, 0.3862], ["Ga", 0.3333, 0.6667, 0.3862], ["Ga", 0.3333, 0.1667, 0.3862], ["Ga", 0.5, 0.5, 0.3862], ["Ga", 0.6667, 0.8333, 0.3862], ["Ga", 0.5, 0.0, 0.3862], ["Ga", 0.6667, 0.3333, 0.3862], ["Ga", 0.8333, 0.6667, 0.3862], ["Ga", 0.8333, 0.1667, 0.3862], ["N", 0.1667, 0.6667, 0.3722], ["N", 0.3333, 1.0, 0.3722], ["N", 0.1667, 0.1667, 0.3722], ["N", 0.3333, 0.5, 0.3722], ["N", 0.5, 0.8333, 0.3722], ["N", 0.5, 0.3333, 0.3722], ["N", 0.6667, 0.6667, 0.3722], ["N", 0.8333, 1.0, 0.3722], ["N", 0.6667, 0.1667, 0.3722], ["N", 0.8333, 0.5, 0.3722], ["N", 0.0, 0.8333, 0.3722], ["N", 1.0, 0.3333, 0.3722], ["H", 0.3333, 1.0, 0.3499], ["H", 0.1667, 0.1667, 0.3499], ["H", 0.3333, 0.5, 0.3499], ["H", 0.5, 0.8333, 0.3499], ["H", 0.6667, 0.6667, 0.3499], ["H", 0.6667, 0.1667, 0.3499], ["H", 0.8333, 0.5, 0.3499], ["H", 0.0, 0.8333, 0.3499], ["H", 1.0, 0.3333, 0.3499], ["Ga", 0.0073, 0.5065, 0.999], ["Ga", 0.1681, 0.8428, 0.9991], ["Ga", 0.996, 0.9997, 0.0019], ["Ga", 0.1731, 0.3393, 0.9996], ["Ga", 0.3348, 0.6708, 0.0038], ["Ga", 0.3353, 0.177, 0.9986], ["Ga", 0.5047, 0.5111, 0.9984], ["Ga", 0.6668, 0.8402, 0.9999], ["Ga", 0.5001, 0.0082, 0.001], ["Ga", 0.6746, 0.3403, 0.001], ["Ga", 0.8408, 0.6712, 0.9988], ["Ga", 0.8346, 0.1703, 0.0036], ["N", 0.1681, 0.6761, 0.014], ["N", 0.3335, 0.0086, 0.0137], ["N", 0.1659, 0.1689, 0.0133], ["N", 0.3381, 0.503, 0.0154], ["N", 0.5021, 0.842, 0.0145], ["N", 0.5053, 0.3422, 0.0121], ["N", 0.6744, 0.675, 0.0128], ["N", 0.8323, 0.0022, 0.0158], ["N", 0.6671, 0.1718, 0.0155], ["N", 0.8404, 0.5066, 0.014], ["N", 0.0019, 0.8362, 0.0145], ["N", 0.0052, 0.3389, 0.0137], ["Ga", 0.166, 0.6681, 0.0567], ["Ga", 0.3328, 0.0009, 0.0565], ["Ga", 0.1667, 0.1672, 0.0564], ["Ga", 0.3342, 0.4995, 0.0573], ["Ga", 0.5011, 0.8351, 0.0571], ["Ga", 0.5006, 0.3348, 0.0559], ["Ga", 0.6681, 0.6677, 0.056], ["Ga", 0.8328, 0.9995, 0.0577], ["Ga", 0.6661, 0.1671, 0.0576], ["Ga", 0.8348, 0.5014, 0.0566], ["Ga", 0.0001, 0.8329, 0.0569], ["Ga", 0.0016, 0.3349, 0.0566], ["N", 0.0, 0.5, 0.0708], ["N", 0.1667, 0.8333, 0.0708], ["N", 0.0, 0.0, 0.0708], ["N", 0.1667, 0.3333, 0.0708], ["N", 0.3333, 0.6667, 0.0708], ["N", 0.3333, 0.1667, 0.0708], ["N", 0.5, 0.5, 0.0708], ["N", 0.6667, 0.8333, 0.0708], ["N", 0.5, 0.0, 0.0708], ["N", 0.6667, 0.3333, 0.0708], ["N", 0.8333, 0.6667, 0.0708], ["N", 0.8333, 0.1667, 0.0708], ["Ga", 0.0, 0.5, 0.1135], ["Ga", 0.1667, 0.8333, 0.1135], ["Ga", 0.0, 0.0, 0.1135], ["Ga", 0.1667, 0.3333, 0.1135], ["Ga", 0.3333, 0.6667, 0.1135], ["Ga", 0.3333, 0.1667, 0.1135], ["Ga", 0.5, 0.5, 0.1135], ["Ga", 0.6667, 0.8333, 0.1135], ["Ga", 0.5, 0.0, 0.1135], ["Ga", 0.6667, 0.3333, 0.1135], ["Ga", 0.8333, 0.6667, 0.1135], ["Ga", 0.8333, 0.1667, 0.1135], ["N", 0.1667, 0.6667, 0.1275], ["N", 0.3333, 1.0, 0.1275], ["N", 0.1667, 0.1667, 0.1275], ["N", 0.3333, 0.5, 0.1275], ["N", 0.5, 0.8333, 0.1275], ["N", 0.5, 0.3333, 0.1275], ["N", 0.6667, 0.6667, 0.1275], ["N", 0.8333, 1.0, 0.1275], ["N", 0.6667, 0.1667, 0.1275], ["N", 0.8333, 0.5, 0.1275], ["N", 0.0, 0.8333, 0.1275], ["N", 1.0, 0.3333, 0.1275], ["Ga", 0.1667, 0.6667, 0.1703], ["Ga", 0.3333, 1.0, 0.1703], ["Ga", 0.1667, 0.1667, 0.1703], ["Ga", 0.3333, 0.5, 0.1703], ["Ga", 0.5, 0.8333, 0.1703], ["Ga", 0.5, 0.3333, 0.1703], ["Ga", 0.6667, 0.6667, 0.1703], ["Ga", 0.8333, 1.0, 0.1703], ["Ga", 0.6667, 0.1667, 0.1703], ["Ga", 0.8333, 0.5, 0.1703], ["Ga", 0.0, 0.8333, 0.1703], ["Ga", 1.0, 0.3333, 0.1703], ["N", 0.0, 0.5, 0.1843], ["N", 0.1667, 0.8333, 0.1843], ["N", 0.0, 0.0, 0.1843], ["N", 0.1667, 0.3333, 0.1843], ["N", 0.3333, 0.6667, 0.1843], ["N", 0.3333, 0.1667, 0.1843], ["N", 0.5, 0.5, 0.1843], ["N", 0.6667, 0.8333, 0.1843], ["N", 0.5, 0.0, 0.1843], ["N", 0.6667, 0.3333, 0.1843], ["N", 0.8333, 0.6667, 0.1843], ["N", 0.8333, 0.1667, 0.1843], ["Ga", 0.0, 0.5, 0.2271], ["Ga", 0.1667, 0.8333, 0.2271], ["Ga", 0.0, 0.0, 0.2271], ["Ga", 0.1667, 0.3333, 0.2271], ["Ga", 0.3333, 0.6667, 0.2271], ["Ga", 0.3333, 0.1667, 0.2271], ["Ga", 0.5, 0.5, 0.2271], ["Ga", 0.6667, 0.8333, 0.2271], ["Ga", 0.5, 0.0, 0.2271], ["Ga", 0.6667, 0.3333, 0.2271], ["Ga", 0.8333, 0.6667, 0.2271], ["Ga", 0.8333, 0.1667, 0.2271], ["N", 0.1667, 0.6667, 0.241], ["N", 0.3333, 1.0, 0.241], ["N", 0.1667, 0.1667, 0.241], ["N", 0.3333, 0.5, 0.241], ["N", 0.5, 0.8333, 0.241], ["N", 0.5, 0.3333, 0.241], ["N", 0.6667, 0.6667, 0.241], ["N", 0.8333, 1.0, 0.241], ["N", 0.6667, 0.1667, 0.241], ["N", 0.8333, 0.5, 0.241], ["N", 0.0, 0.8333, 0.241], ["N", 1.0, 0.3333, 0.241], ["H", 0.3333, 1.0, 0.2633], ["H", 0.1667, 0.1667, 0.2633], ["H", 0.3333, 0.5, 0.2633], ["H", 0.5, 0.8333, 0.2633], ["H", 0.6667, 0.6667, 0.2633], ["H", 0.6667, 0.1667, 0.2633], ["H", 0.8333, 0.5, 0.2633], ["H", 0.0, 0.8333, 0.2633], ["H", 1.0, 0.3333, 0.2633], ["Al", 0.1698, 0.7162, 0.8233], ["O", 0.3352, 0.6557, 0.9647], ["O", 0.5043, 0.1474, 0.8194], ["O", 0.7509, 0.5188, 0.8553], ["O", 0.3382, 0.961, 0.7054], ["O", 0.7993, 0.6496, 0.654], ["O", 0.031, 0.1034, 0.8544], ["Al", 0.8355, 0.5882, 0.6885], ["O", 0.8914, 0.2353, 0.8694], ["O", 0.2214, 0.3069, 0.7086], ["Al", 0.5959, 0.7858, 0.8814], ["O", 0.1168, 0.3972, 0.9112], ["Al", 0.9941, 0.8458, 0.9425], ["O", 0.6573, 0.2614, 0.8686], ["O", 0.4283, 0.0222, 0.7609], ["O", 0.694, 0.068, 0.7805], ["Al", 0.8603, 0.6537, 0.8308], ["O", 0.8061, 0.8962, 0.752], ["N", 0.1226, 0.7584, 0.7526], ["O", 0.0027, 0.3255, 0.6942], ["O", 0.9427, 0.0727, 0.7031], ["Al", 0.6428, 0.7589, 0.7292], ["Al", 0.8802, 0.354, 0.6721], ["Al", 0.0824, 0.5803, 0.7367], ["N", 0.4961, 0.4737, 0.6554], ["Al", 0.4476, 0.1316, 0.7307], ["Al", 0.4893, 0.6973, 0.9428], ["O", 0.6306, 0.2074, 0.7326], ["Al", 0.6399, 0.6497, 0.6738], ["In", 0.3525, 0.3565, 0.8305], ["Al", 0.7478, 0.9356, 0.8308], ["O", 0.1692, 0.4815, 0.742], ["O", 0.1933, 0.1516, 0.9056], ["O", 0.4963, 0.0565, 0.961], ["O", 0.5997, 0.697, 0.9132], ["O", 0.728, 0.3424, 0.9619], ["O", 0.6613, 0.5189, 0.6986], ["Al", 0.0302, 0.2701, 0.8445], ["Al", 0.2941, 0.8532, 0.7707], ["Al", 0.0752, 0.3002, 0.7285], ["In", 0.3457, 0.8395, 0.8896], ["Al", 0.6917, 0.1189, 0.8751], ["Al", 0.3269, 0.057, 0.8207], ["Al", 0.3321, 0.0352, 0.9426], ["O", 0.4382, 0.2385, 0.701], ["O", 0.9584, 0.8683, 0.9076], ["O", 0.2658, 0.886, 0.8073], ["O", 0.5234, 0.5567, 0.9592], ["Al", 0.9227, 0.4282, 0.8011], ["In", 0.5319, 0.8529, 0.6813], ["Al", 0.2948, 0.4949, 0.8885], ["Al", 0.2575, 0.1712, 0.7092], ["O", 0.451, 0.6451, 0.8639], ["Al", 0.5978, 0.6033, 0.7953], ["N", 0.2161, 0.414, 0.8527], ["N", 0.982, 0.3062, 0.8088], ["O", 0.4827, 0.9742, 0.6536], ["O", 0.4184, 0.801, 0.7631], ["In", 0.3239, 0.4692, 0.6769], ["Al", 0.9581, 0.6563, 0.7755], ["Al", 0.9944, 0.1813, 0.6705], ["Al", 0.6075, 0.3322, 0.8358], ["O", 0.9079, 0.0899, 0.9145], ["O", 0.0446, 0.9409, 0.7877], ["O", 0.6463, 0.8542, 0.9589], ["O", 0.2481, 0.1588, 0.8067], ["N", 0.3485, 0.0139, 0.9049], ["Al", 0.6721, 0.1702, 0.9477], ["O", 0.5633, 0.9252, 0.8891], ["Al", 0.3386, 0.9882, 0.667], ["O", 0.889, 0.0228, 0.806], ["O", 0.6937, 0.4809, 0.9175], ["O", 0.2088, 0.0025, 0.8506], ["Al", 0.8538, 0.4987, 0.9409], ["O", 0.7341, 0.1783, 0.9135], ["Al", 0.9424, 0.9935, 0.8865], ["O", 0.3317, 0.1271, 0.6517], ["O", 0.559, 0.6312, 0.758], ["Al", 0.1457, 0.8373, 0.7139], ["Al", 0.5657, 0.5264, 0.9224], ["Al", 0.5596, 0.9756, 0.754], ["O", 0.0288, 0.5124, 0.9584], ["N", 0.987, 0.6143, 0.8144], ["O", 0.9711, 0.7521, 0.6988], ["O", 0.3865, 0.425, 0.9116], ["O", 0.1986, 0.3596, 0.9596], ["O", 0.8826, 0.2153, 0.7432], ["Al", 0.2961, 0.1159, 0.8811], ["Al", 0.3187, 0.5947, 0.8346], ["O", 0.2483, 0.7051, 0.8559], ["Al", 0.93, 0.2846, 0.9057], ["O", 0.4252, 0.2641, 0.8599], ["O", 0.8891, 0.6673, 0.9583], ["O", 0.9774, 0.0096, 0.6548], ["O", 0.6857, 0.3359, 0.6563], ["Al", 0.1856, 0.5156, 0.942], ["O", 0.1933, 0.8227, 0.6528], ["O", 0.7627, 0.7924, 0.6988], ["O", 0.6266, 0.7843, 0.651], ["O", 0.1545, 0.6697, 0.7029], ["O", 0.8967, 0.4439, 0.9077], ["O", 0.928, 0.8273, 0.8384], ["O", 0.2413, 0.6304, 0.8037], ["O", 0.9987, 0.5124, 0.6516], ["O", 0.3295, 0.1885, 0.9574], ["O", 0.5635, 0.4415, 0.8132], ["Al", 0.8142, 0.0332, 0.7288], ["O", 0.3018, 0.6369, 0.6543], ["O", 0.8557, 0.4433, 0.7024], ["O", 0.4141, 0.5489, 0.8068], ["O", 0.1523, 0.3071, 0.6516], ["O", 0.9377, 0.9513, 0.9632], ["O", 0.0732, 0.1894, 0.7605], ["O", 0.7967, 0.1299, 0.9645], ["O", 0.7443, 0.3303, 0.812], ["Al", 0.8189, 0.9984, 0.9457], ["Al", 0.9199, 0.17, 0.7824], ["Al", 0.8507, 0.8597, 0.7869], ["O", 0.1277, 0.9949, 0.7035], ["Al", 0.1646, 0.1056, 0.7716], ["Al", 0.1576, 0.6542, 0.6656], ["Al", 0.6584, 0.1459, 0.81], ["O", 0.3271, 0.6404, 0.9145], ["N", 0.9177, 0.4809, 0.7604], ["Al", 0.5585, 0.367, 0.6766], ["Al", 0.9471, 0.9104, 0.6901], ["O", 0.2952, 0.1446, 0.7459], ["O", 0.7664, 0.8955, 0.868], ["In", 0.3492, 0.5922, 0.767], ["Al", 0.2579, 0.2762, 0.9325], ["O", 0.6798, 0.781, 0.8098], ["O", 0.674, 0.044, 0.8384], ["O", 0.8525, 0.1969, 0.6525], ["O", 0.1677, 0.8939, 0.959], ["Al", 0.0603, 0.9939, 0.8288], ["N", 0.6276, 0.9296, 0.7217], ["Al", 0.753, 0.4247, 0.8859], ["O", 0.8087, 0.6734, 0.7883], ["O", 0.4959, 0.6543, 0.7001], ["Al", 0.8026, 0.3348, 0.7361]]}, "definitions": "The barrier for holes is the channel's valence edge less the insulator's, and that for electrons is the insulator's conduction edge less the channel's. By our own rule, the glass's valence edge passes over one filled level for every 20 anions, which in oxides usually puts it 0.2 to 0.7 eV under the highest, and with nitrogen can put it further. Its conduction edge passes over up to as many empty levels that are spread over fewer than ten atoms.", "run_times": ["r²SCAN and HSE06 on the channel's crystal (4 atoms): 11 s on 16 vCPUs (Intel Xeon).", "melt, quench and vibrations of the glass with PET-MAD, 6 runs (124 atoms): 2,678 to 4,357 s each on 4 vCPUs (AMD EPYC).", "r²SCAN relaxation of the glass in the DFT code, 6 runs (124 atoms): 111 to 224 s each on 16 vCPUs (AMD EPYC, Intel Xeon).", "levels of the glass in the DFT code, once with HSE06 and twice with dielectric-dependent PBE0, 6 runs (124 atoms): 157 to 560 s each on 16 vCPUs (AMD EPYC, Intel Xeon).", "melt and quench of the insulator on the channel with PET-MAD, 10 runs (308 atoms): 1,032 to 2,370 s each on 16 vCPUs (AMD EPYC, Intel Xeon).", "r²SCAN relaxation of the stack in the DFT code, 10 runs (398 atoms): 231 to 780 s each on 16 vCPUs (AMD EPYC, Intel Xeon)."]}